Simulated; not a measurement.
{"formula": "PbPaVO5", "space_group": "C2/c", "property": "band gap", "method": {"name": "HSE06, without phonons or spin–orbit coupling, but for the values that name the coupling", "program": "dft", "known_error": "In our tests on seven magnetic oxides of Ti or V, HSE06's gap was 0.9 to 2.2 eV wider than the measured one."}, "notes": ["HSE06 can hold up moments and open a false gap in a compound that is really a metal, as many with one d electron or a mixed valence are.", "That is with the moments along c, and is only an estimate, since a magnet's band edges may be other states in the two methods.", "The remaining notes are on the crystal's structure and ground state.", "Few compounds of Pa have been made, so a missing competing phase is likelier than usual.", "r²SCAN can choose the wrong magnetic order, or give one to a crystal that really has none."], "caution": "The crystal's structure or ground state is in some doubt; see the notes after the results.", "structure": {"cell": {"a": 7.187, "b": 9.833, "c": 8.019, "beta": 113.94}, "sites": [["Pb", "4e", 0, 0.3292, 0.25], ["Pa", "4a", 0, 0, 0], ["V", "4e", 0, 0.6833, 0.25], ["O", "4e", 0, 0.0843, 0.25], ["O", "8f", 0.1063, 0.2044, 0.6189], ["O", "8f", 0.1875, 0.4381, 0.9129]], "relaxed_in": "r²SCAN", "starting_structure": "a calculated one from the Alexandria database"}, "values": {"band_gap_eV": 2.05, "gap_type": "direct", "valence_top_at": "Γ", "conduction_bottom_at": "Γ", "least_direct_gap_eV": 2.05, "band_gap_with_spin_orbit_eV": 1.93}, "ground_state": {"method": "r²SCAN", "program": "dft", "energy_above_hull_meV_per_atom": 144, "band_gap_eV": 0.43, "band_gap_with_spin_orbit_eV": 0.31, "magnetic_order": "ferromagnetic", "kind_of_order_is_decided_in_this_method": false}, "notes_on_the_results": {"notes": ["Both edges belong to the majority spin.", "The gap with spin–orbit coupling is HSE06's, less the 0.12 eV that the coupling takes from the gap in r²SCAN on this structure.", "The coupling changes the ground state's gap by at most a third, and on average narrows its direct gaps by under a third of the least one, so the bands are taken not to be inverted by it.", "The remaining notes are on the crystal's structure and ground state.", "The magnetic order is undecided, since the lowest states are too close to rank with confidence.", "The gap depends on the order: in r²SCAN and on the same k-points, another state, with opposed spins and no net moment, has a gap that is 0.19 eV wider."]}, "run_times": {"this_property": ["HSE06 single point with band energies (16 atoms, 30 k-points, bands at 5 k-points, spin-polarised): 5.5 min on 16 vCPUs (Intel Xeon)."]}}